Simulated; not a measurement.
{"formula": "Mg2SeS", "space_group": "P3m1", "property": "point defect", "of": {"defect": "Gd on Mg's site", "site": ["Mg", "1a", 0, 0, 0]}, "method": {"name": "HSE06 supercell at one k-point, with the atoms held where r²SCAN left them after a search in PBEsol, and corrected for its size, with the 4f electrons of Gd held in the core, as many as Gd³⁺ has", "program": "VASP 6.6.1, with our DFT code for the band gap and the permittivities, and pydefect 0.10.1 for the correction", "known_error": "This sort of defect wasn't checked systematically, but donors' levels deeper than 0.1 eV were 0.3 eV from measured ones on average, and anion vacancies' 0.5 eV; any level at which the 4f shell of Gd gains or loses an electron is missing, and so is any charge that needs one."}, "notes": ["The 4f electrons of Gd are held in the core, so any band edge, level or trapping that they would bring is left out.", "Only the nearest neighbours are listed, so longer bonds may be left out.", "The remaining notes are on the crystal's structure and ground state.", "The gap in r²SCAN is typically 20 to 30% too narrow, by our tests."], "caution": "Some of these results are doubtful; see the notes after them.", "values": {"host_band_gap_eV": 3.86, "stable_charges": [1, 0], "further_charges_may_be_stable": true, "transition_levels": [{"charges": "+1/0", "above_valence_band_eV": null, "below_conduction_band_eV": null}]}, "structure": {"cell": {"a": 4.123, "c": 6.64}, "sites": [["Mg", "1a", 0, 0, 0], ["Mg", "1b", "1/3", "2/3", 0.4769], ["Se", "1a", 0, 0, 0.6111], ["S", "1b", "1/3", "2/3", 0.1073]], "relaxed_in": "r²SCAN", "starting_structure": "a calculated one from the Open Quantum Materials Database"}, "ground_state": {"method": "r²SCAN", "program": "our DFT code", "energy_above_hull_meV_per_atom": 21, "magnetic_order": "none"}, "notes_on_the_results": {"notes": ["Charges from +1 to −3 were calculated, in a supercell of 48 atoms whose images lie 10.6 Å apart. There, at one mean-value k-point, away from Γ, VASP relaxed 20 defect structures with PBEsol, and then, with r²SCAN, the best at each charge that the defect held. A relaxation stops, often at its first step in the second functional, once it is predicted to gain under 4 meV more in the first or 8 meV in the second, and that gain is counted. One that runs out of steps may have up to 50 meV left. The size correction (after Kumagai and Oba) uses a static permittivity of 6.4 to 7.0 by axis. Of two sites it is on the one that is lowest at a charge of +1, by 0.34 eV in PBEsol. Its other charges were started only there, and on another site its levels may differ.", "VASP then ran HSE06 on two of the defect's structures and on the perfect cell, with the atoms held. Those are the states that were stable in r²SCAN or might become so, and the hybrid hasn't tested any other charge. The valence-band top is the perfect cell's highest level, moved by r²SCAN's step from its k-point to the true top, and the gap of 3.9 eV is HSE06's by our DFT code.", "As the Fermi level rises through the gap, the defect's charge goes from +1 to 0. (+1/0) isn't settled: at a charge of 0, the study in r²SCAN, with self-interaction taken out, traps its electron, and the hybrid binds it less than that study does, and by under 0.6 eV if at all, on a structure from that study. It isn't known whether the defect can turn negative.", "Counting from the valence-band top, the study from r²SCAN's energies, in the same gap, has (+1/0) at 3.27 eV. That study's energy at a charge of 0 isn't plain r²SCAN's, whose self-interaction tends to spread a carrier. The trapped electron's energy is taken from its orbital, as calculated in the same structure without that carrier.", "At a charge of +1, it has 3 S at 2.66 Å and 2 Se at 2.84 to 3.34 Å, where Mg had 3 S at 2.48 Å and 1 Se at 2.58 Å, and lies 0.4 Å off the site.", "With self-interaction taken out, the study in r²SCAN traps an electron 0.59 eV from the conduction-band bottom, at a charge of 0. Methods can differ by half an eV or more on such a carrier, even on one structure.", "These further numbers aren't settled. A state at a charge of 0 isn't counted, since a carrier is bound less than in r²SCAN with its self-interaction taken out. If it is counted, then by HSE06's own states, at +1 and 0, (+1/0) lies 0.04 eV below the conduction-band bottom.", "No starting structure put a second electron into the first one's distortion, so a state with two may lie lower than any here, which would deepen its level or add one.", "HSE06 often makes so wide a gap too narrow, by a few tenths of an eV or, in the widest, by over 2 eV, so levels may lie further from one edge or both than is given, and one just inside the true gap may be missed."]}, "run_times": {"this_property": ["Our DFT code, r²SCAN single point (4 atoms, 144 k-points): 3 s on 4 vCPUs (AMD EPYC).", "Our DFT code, HSE06 single point with band energies (4 atoms, 75 k-points, bands at 1 k-point): 10 s on 16 vCPUs (AMD EPYC).", "Our DFT code, r²SCAN single point with band energies (4 atoms, 240 k-points, bands at 4 k-points): 6 s on 4 vCPUs (AMD EPYC).", "Our DFT code, r²SCAN DFPT Γ-point phonons, permittivity and Born charges with their ground state (4 atoms, 144 k-points, further k-points of its own for the field's response): 18 s on 4 vCPUs (AMD EPYC).", "pydefect, finite-size charge corrections, 28 runs: 2 to 3 s each on 4 vCPUs (AMD EPYC), summing to 69 s.", "Its runs, timed or not, include those on the perfect crystal, and the semilocal search for the defect's structures."]}}